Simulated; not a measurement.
{"formula": "RbAgBrCl", "space_group": "Cmcm", "property": "spin–orbit splittings at the band edges", "method": {"name": "r²SCAN with spin–orbit coupling", "program": "dft", "known_error": "In our tests on 11 semiconductors with no atom heavier than tellurium, r²SCAN's split-off energies were typically 5% under the measured ones (in Carrier and Wei, arXiv:cond-mat/0403409), while its gaps are usually too narrow, and its spin splittings have had only one test against measurement (Sakano et al., arXiv:1205.3005)."}, "notes": ["The bands, and so the gap, were made self-consistent with spin–orbit coupling, with no atom moved.", "The crystal has an inversion, which with time reversal keeps every level twofold, so no band's spins are split.", "Coordinates of k are in the reciprocal axes of the conventional cell.", "The remaining notes are on the crystal's structure and ground state.", "r²SCAN+rVV10 puts Cu's and Ag's filled d levels too high, so such a compound's gap is typically 1 to 2 eV too narrow, and can close."], "values": {"r²SCAN_gap_without_the_coupling_eV": 2.37, "r²SCAN_gap_with_the_coupling_eV": 2.34, "valence_top_at": "near k = (0.33, 0, 0.5)", "conduction_bottom_at": "Γ", "valence_spin_splitting_meV": 0, "valence_spin_splitting_coefficient_α_eV_Å": 0, "conduction_spin_splitting_meV": 0, "conduction_spin_splitting_coefficient_α_eV_Å": 0}, "structure": {"cell": {"a": 4.093, "b": 19.801, "c": 5.611}, "sites": [["Rb", "4c", 0, 0.0716, 0.25], ["Ag", "4c", 0, 0.3059, 0.25], ["Br", "4c", 0, 0.7089, 0.25], ["Cl", "4c", 0, 0.4357, 0.25]], "relaxed_in": "r²SCAN+rVV10", "starting_structure": "a calculated one, made by putting other elements into a structure from the Materials Project or the Crystallography Open Database and relaxing it with the learned potential PET-OMat"}, "ground_state": {"method": "r²SCAN+rVV10", "program": "dft", "energy_above_hull_meV_per_atom": 23, "magnetic_order": "none"}, "notes_on_the_results": {"notes": ["Without the coupling, neither edge is a threefold level that lies clear of the other bands, so no split-off energy is given."]}, "run_times": {"this_property": ["r²SCAN single point, 2 runs (8 atoms): 10 s (40 k-points) and 18 s (160 k-points) on 4 vCPUs (Intel Xeon).", "r²SCAN single point with band energies, 4 runs (8 atoms, 40 k-points): from 14 s (bands at 8 k-points) to 26 s (bands at 77 k-points) on 4 vCPUs (Intel Xeon), summing to 75 s.", "r²SCAN+SOC single point with band energies (8 atoms, 40 k-points, with a search for the band edges over many further k-points): 18 s on 16 vCPUs (Intel Xeon).", "Together these used 12 vCPU-minutes."]}}